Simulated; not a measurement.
{"formula": "Ba5YO6", "space_group": "C2/m", "property": "relaxed structure and formation energy", "method": {"name": "r²SCAN", "program": "dft", "known_error": "On oxides and halides in our tests, it missed measured formation enthalpies by 0.07 eV per atom and volumes by 1% on average. Its competing phases and elements may have used one too. Put on one zero, their energies agreed within 0.13 meV per atom in nine of ten, but about one magnetic run in fifty ended in another state."}, "notes": ["A learned potential took the relaxation's first steps, and DFT finished it. No distortion of lower symmetry was looked for, except any that an order of spins or orbitals brings, so the crystal may be unstable against one.", "The hull is built from a list of measured and predicted phases of these elements, in the same method. Most of those were relaxed by a learned potential and then loosely by DFT, which in a few left the potential's cell as it was.", "In our tests the cohesive energies of 22 transition metals missed by 0.4 eV per atom on average, and a compound carries its elements' errors in proportion.", "The states at the Fermi level are averaged over about 0.1 eV.", "A label such as Ba1 counts that element's sites, in the structure's order.", "The formation energy is relative to bcc Ba, hcp Y (ferromagnetic in r²SCAN, unlike the real metal; the moments lower it by about 40 meV per atom) and O₂ molecules.", "Our list of phases has no other structure of this formula, so none was compared."], "values": {"formation_energy_eV_per_atom": -2.855, "energy_above_hull_meV_per_atom": 33, "cohesive_energy_eV_per_atom": 5.47, "band_gap_eV": 0.0, "states_at_fermi_level_per_eV_per_atom": 0.16, "unenhanced_sommerfeld_coefficient_mJ_per_K2_per_mol_of_atoms": 0.39, "density_g_per_cm3": 6.16, "volume_Å3_per_atom": 19.57, "magnetic_order": "none", "dimensions_of_bonding": 3, "is_polar": false, "nearest_neighbours_Å": {"Y–O": 2.35, "Ba–O": 2.67}, "neighbours": {"Ba1": "6 O (4 at 2.70 and 2 at 3.01 Å) [BaO₆ octahedron, uneven bonds, angles 76 to 104°]", "Ba2": "6 O (2 at 2.67, 2 at 2.70 and 2 at 3.05 Å) [BaO₆ octahedron, uneven bonds, angles 76 to 97°]", "Ba3": "6 O (4 at 2.73 and 2 at 2.76 Å) [BaO₆ octahedron, angles 75 to 97°]", "Y": "6 O (4 at 2.35 and 2 at 2.38 Å) [YO₆ octahedron]", "O1": "1 Y at 2.38 Å and 5 Ba (2 at 2.67, 2 at 2.76 and 1 at 3.01 Å)", "O2": "1 Y at 2.35 Å and 5 Ba (2 at 2.70, 2 at 2.73 and 1 at 3.05 Å)"}, "shortest_distances_of_other_pairs_Å": {"Ba–Y": 3.79, "Ba–Ba": 3.8}, "lowest_mixture_of_other_formulas": [{"formula": "BaO", "space_group": "Fm-3m", "share_of_atoms": 0.583, "formation_energy_eV_per_atom": -2.759, "structure_is_from": "the Materials Project"}, {"formula": "BaY2O4", "space_group": "Pnma", "share_of_atoms": 0.292, "formation_energy_eV_per_atom": -3.585, "structure_is_from": "the Materials Project"}, {"formula": "Ba2O", "space_group": "Ibam", "share_of_atoms": 0.125, "formation_energy_eV_per_atom": -1.86, "structure_is_from": "our own calculations"}], "energy_above_that_mixture_meV_per_atom": 33}, "structure": {"cell": {"a": 6.614, "b": 11.473, "c": 6.567, "beta": 109.49}, "sites": [["Ba", "2a", 0, 0, 0], ["Ba", "4g", 0, 0.3346, 0], ["Ba", "4h", 0, 0.1672, 0.5], ["Y", "2d", 0, 0.5, 0.5], ["O", "4i", 0.2862, 0, 0.728], ["O", "8j", 0.2186, 0.3558, 0.7207]], "relaxed_in": "r²SCAN", "before_relaxation": {"source": "a calculated one from the Alexandria database", "space_group": "C2/m", "cell": {"a": 6.693, "b": 11.617, "c": 6.655, "beta": 109.39}, "sites": [["Ba", "2a", 0, 0, 0], ["Ba", "4g", 0, 0.3353, 0], ["Ba", "4h", 0, 0.1674, 0.5], ["Y", "2d", 0, 0.5, 0.5], ["O", "4i", 0.2853, 0, 0.7277], ["O", "8j", 0.2184, 0.3557, 0.7203]]}}, "notes_on_the_results": {"notes": ["The relaxed crystal is itself among the listed phases, one from Alexandria.", "No lower state came from starting with parallel spins.", "Its Fermi level lies about 0.7 eV above a gap of about 2.5 eV, with 1 electron between them for every 12 atoms."]}, "run_times": {"relaxation_and_ground_state": ["The learned potential PET-MAD, first guess at the structure, which DFT may not use (12 atoms): 10 s on 4 vCPUs (AMD EPYC).", "r²SCAN single point, 2 runs (12 atoms): 9 s (100 k-points, light settings) and 17 s (36 k-points, spin-polarised) on 4 vCPUs (AMD EPYC).", "r²SCAN single point, 3 runs (12 atoms): from 8 s (100 k-points, spin-polarised, light settings) to 11 s (448 k-points) on 16 vCPUs (AMD EPYC), summing to 27 s.", "r²SCAN relaxation (12 atoms, 192 k-points, 5 steps): 13 s on 16 vCPUs (AMD EPYC).", "r²SCAN single point with band energies (12 atoms, 192 k-points, bands at 282 k-points): 12 s on 16 vCPUs (AMD EPYC).", "Together these used 16 vCPU-minutes."]}}